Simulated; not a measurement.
{"formula": "SnS2", "space_group": "R-3m", "property": "point defect", "of": {"defect": "S vacancy", "site": ["S", "6c", 0, 0, 0.1385]}, "method": {"name": "DD-RSH-CAM supercell at one k-point, with the atoms held where r²SCAN+rVV10 left them after a search in PBEsol, and corrected for its size", "program": "VASP 6.6.1, with our DFT code for the band gap and the permittivities, and pydefect 0.10.1 for the correction", "known_error": "Seven anion vacancies' levels were 0.2 eV from measured ones on average."}, "notes": ["Charges from +2 to 0 were calculated, in a supercell of 63 atoms whose images lie 9.7 Å apart. There, at one mean-value k-point, away from Γ, VASP relaxed nine defect structures with PBEsol, and then, with r²SCAN+rVV10, the best at each charge that the defect held. A relaxation stops, often at its first step in the second functional, once it is predicted to gain under 4 meV more in the first or 8 meV in the second, and that gain is counted. One that runs out of steps may have up to 50 meV left. The size correction (after Kumagai and Oba) uses a static permittivity of 5.6 to 16.9 by axis. Of three sites it is on the one that is lowest at a charge of +2, by 0.01 and 0.01 eV in PBEsol. Its other charges were started only there, and on another site its levels may differ.", "VASP then ran DD-RSH-CAM on three of the defect's structures and on the perfect cell, with the atoms held. Those are the states that were stable in r²SCAN or might become so, and the hybrid hasn't tested any other charge. The valence-band top is the perfect cell's highest level, moved by r²SCAN's step from its k-point to the true top, and the gap of 2.7 eV is DD-RSH-CAM's by our DFT code. These values leave out spin–orbit coupling, which hardly changes the ground state's gap. DD-RSH-CAM's share of exact exchange falls from 100% at short range to 15% at long range, which is the inverse of the crystal's electronic permittivity, and is half way between at 0.4 Å.", "The remaining notes are on the crystal's structure and ground state.", "The gap in r²SCAN+rVV10 is typically 20 to 30% too narrow, by our tests."], "caution": "Some of these results are doubtful; see the notes after them.", "values": {"host_band_gap_eV": 2.65, "stable_charges": [2, 1, 0], "further_charges_may_be_stable": true, "transition_levels": [{"charges": "+2/+1", "above_valence_band_eV": 1.46, "below_conduction_band_eV": 1.19}, {"charges": "+1/0", "above_valence_band_eV": 1.59, "below_conduction_band_eV": 1.06}]}, "structure": {"cell": {"a": 3.661, "c": 53.699}, "sites": [["Sn", "3a", 0, 0, 0], ["Sn", "6c", 0, 0, 0.4445], ["S", "6c", 0, 0, 0.1385], ["S", "6c", 0, 0, 0.2494], ["S", "6c", 0, 0, 0.3606]], "relaxed_in": "r²SCAN+rVV10", "starting_structure": "a calculated one from the Materials Cloud three-dimensional crystals database, as copied in the data set Massive Atomic Diversity"}, "ground_state": {"method": "r²SCAN+rVV10", "program": "our DFT code", "energy_above_hull_meV_per_atom": 0, "magnetic_order": "none"}, "notes_on_the_results": {"notes": ["As the Fermi level rises through the gap, the defect's charge goes from +2 to +1, then 0. (+2/+1) lies 1.46 eV above the valence-band top and 1.19 eV below the conduction-band bottom. (+1/0) lies 1.59 eV above the valence-band top and 1.06 eV below the conduction-band bottom. No negative state was found to be stable in the gap.", "Counting from the valence-band top, the study from r²SCAN+rVV10's energies, in HSE06's gap of 2.3 eV, has (+2/+1) at 1.31 eV; (+1/0) at 1.39 eV. That puts (+2/+1) 0.96 eV and (+1/0) 0.87 eV below HSE06's conduction-band bottom.", "At a charge of +2, its 3 nearest Sn (at first 2.57 Å away) move about 0.3 Å outwards. At a charge of +1, with one unpaired electron and 67% of the atoms' spin on one Sn and two S, its 3 nearest Sn (at first 2.57 Å away) move by up to 0.3 Å outwards and 0.1 Å inwards. At a charge of 0, its 3 nearest Sn (at first 2.57 Å away) move by up to 0.4 Å outwards and 0.5 Å inwards.", "No run was made at a negative charge, since the search stops where PBEsol shows no level of the defect's own for more electrons, so such a state isn't ruled out.", "The study in r²SCAN has these doubts, which the hybrid hasn't tested. With the Fermi level at the valence-band top, Sn on S's site and a distant vacancy of Sn together cost 4.7 eV less, so there this vacancy may turn into such a pair.", "The charge +1 is stable by only 0.07 eV, which is within this method's error, so it may not be stable at all."]}, "run_times": {"this_property": ["Our DFT code, r²SCAN DFPT permittivity and Born charges with their ground state (9 atoms, 100 k-points, further k-points of its own for the field's response): 49 s on 4 vCPUs (Intel Xeon 6975P-C).", "Our DFT code, RPA@r²SCAN dielectric matrix at one q-point with its ground state (9 atoms, 16 k-points, 867 empty bands, 150 eV screening cutoff): 17 s on 16 vCPUs (AMD EPYC).", "Our DFT code, DD-RSH-CAM single point (9 atoms, 49 k-points): 29 s on 16 vCPUs (AMD EPYC).", "Our DFT code, DD-RSH-CAM's screened stand-in single point with band energies (9 atoms, 49 k-points, bands at 2 k-points): 42 s on 16 vCPUs (AMD EPYC).", "Our DFT code, r²SCAN single point, 2 runs (9 atoms): 4 s (49 k-points) and 8 s (200 k-points) on 4 vCPUs (AMD EPYC).", "Our DFT code, r²SCAN single point with band energies, 3 runs (9 atoms): from 6 s (49 k-points, bands at 28 k-points) to 8 s (49 k-points, bands at 39 k-points) on 4 vCPUs (AMD EPYC), summing to 21 s.", "Our DFT code, HSE06 single point with band energies (9 atoms, 49 k-points, bands at 2 k-points): 26 s on 16 vCPUs (AMD EPYC).", "Our DFT code, r²SCAN DFPT Γ-point phonons, permittivity and Born charges with their ground state (9 atoms, 100 k-points, further k-points of its own for the field's response): 23 s on 16 vCPUs (AMD EPYC).", "pydefect, finite-size charge corrections, 10 runs: 2 to 3 s each on 4 vCPUs, summing to 22 s.", "Its runs, timed or not, include those on the perfect crystal, and the semilocal search for the defect's structures."]}}